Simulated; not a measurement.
{"title": "Selective deposition: Ru(tmm)(CO)₃ [tricarbonyl(trimethylenemethane)ruthenium] on a layer of the inhibitor aniline on bare Ta(110)", "layer": {"each_molecule_binds_by": "aniline → C₆H₆N* + ½ H₂", "molecules_in_the_full_cell": 3, "molecules_per_nm2": 2.4, "note": "The layer is taken as given here, whether or not it would form and last at a process's temperature."}, "notation": "A star marks what is bound to the surface, and an inhibitor's group is written as its formula in square brackets.", "series": [{"series": "Selective deposition: Ru(tmm)(CO)₃ [tricarbonyl(trimethylenemethane)ruthenium] on a layer of aniline on each surface", "what_changes": "the surface"}, {"series": "Selective deposition: each precursor on a layer of aniline on bare Ta(110)", "what_changes": "the precursor"}, {"series": "Selective deposition: Ru(tmm)(CO)₃ [tricarbonyl(trimethylenemethane)ruthenium] on a layer of each inhibitor on bare Ta(110)", "what_changes": "the inhibitor"}], "method": {"slab": "The slab was cut from the bulk crystal, with 4 atomic layers. The lowest 2 are held at the bulk's places. Learned potentials proposed the layer's packing. For this record DFT relaxed all but the 32 held atoms of the slab's 103 (Ta₆₄C₁₈H₁₈N₃), in a periodic cell of 11.41 by 11.41 Å at 109° (1.23 nm²) that is 27.5 Å high. Those atoms and that height are the full layer's.", "dft": "Plane-wave PAW DFT, with a cutoff of 540 eV (around which the plane waves fade out), a 3×3 mesh of k-points shifted from Γ by 0.5 and 0.5 of a step, Gaussian smearing of 0.2 eV and a dipole correction. Each gas is one molecule in a box, at the same cutoff. Structures were converged on r²SCAN+rVV10's own forces, to 0.05 eV/Å, or at worst 0.1, unless a doubt says otherwise, by our optimiser, in which a learned potential only chooses the next point. Each energy is then a single point with a search for lower electronic states, magnetic ones included. The values in optB88-vdW and rev-vdW-DF2 are such single points on r²SCAN+rVV10's structures, and not those methods' own minima or saddles. The values on a finer k-mesh are single points on the same structures.", "search": "The structures were proposed by the potential PET-MAD (PET-MAD-S 1.6, learned from r²SCAN without spin), with D3(BJ) added. For binding, the whole precursor was dropped on the layer from up to 32 starts, and the lowest were briefly annealed with the layer. A reaction's own start counts as bound too, unless the potential's way in to it has a hump that would hinder it. A lower start behind such a hump is noted, or listed as a reaction if it binds by over 1.8 eV. Each search's energies count from the lowest, in DFT, of a few forms of the layer alone, among them any lower one that it had itself made. These reactions were searched, unless a note says otherwise: the sort that is fastest on the clean face and up to two others, at the roomiest places that the layer leaves, and the likeliest of a few sorts of attack on the inhibitor. For each, the precursor was lowered into the layer from up to 32 starts, held with its bonds half made, and annealed. The lowest structures were climbed to saddles, or scanned along those bonds. Where the top was low, the precursor was also drawn back out by stages, to look for a higher point on its way in. DFT then converged the best path's top and its products, but didn't follow the path between them. A saddle has a negative curvature in DFT along the reacting bonds, and may have soft unstable motions besides. Where none was reached, the top is a structure that springs held, without the springs' energy, which can lie above or below the true saddle. Where the way in has a top too, the values are for the one whose free energy at 500 K is estimated to be higher, and each rate takes whichever is higher by its own method and temperature. A second learned potential also annealed some of the best structures, and its structure is used where DFT found that clearly lower. A lower pose or path, or another reaction altogether, may exist.", "states": "All of these are r²SCAN+rVV10's, unless a key names another method. An atom's number is its place in the cell, and a bonded neighbour is any atom within about 1.3 times the sum of the covalent radii, which at a saddle can be a mere contact. Energies count from the surface before the step, with any arriving gas far away. The dipole is the whole cell's, and is positive where its positive end is on top. The room above a site is the mean distance to the inhibitors' nearest heavy atom from points 1.5, 3 and 4.5 Å above it, each counted up to 6 Å. Positions are those of the precursor and the atoms that hold it, with the vacuum along +z.", "rates": "Rates are by transition-state theory, from each named method's energies on r²SCAN+rVV10's structures, with a value for each temperature. The spread is the range of the methods' logarithms. rev-vdW-DF2 and optB88-vdW are close kin, so their agreement shows little. Gases are ideal, with their translation, rigid rotation, symmetry number and spin. Estimated vibrations come from a rule of ours, which turns a gas's rigid motions into soft vibrations and is fitted to calculated ones, so their prefactors are only typical ones. On 919 calculated states, most of them outside that fit, it misses the free energy's thermal part by 12% on average (about 13-fold in a rate at 280 °C), and by far more with bulky ligands, so it's shifted to match a like calculated state where there is one. For a bulky precursor that is bonded or reacting on an insulator's layer, that shift instead comes from fits of ours to how tightly its structure is held, made on about 4,000 calculated states. With each face left out in turn, they miss those states' thermal part by 5% on average (about threefold in a rate at 250 °C). They're less sure in the most crowded states, and at a top that is no saddle. On a conductor's layer the same fits are used, and are less sure, since they were made on insulators. They're corrected there by half of their mean miss on the clean face, for that precursor or else for others. Every site is taken to cover 0.2 nm², to match the calculated one, to ignore its neighbours and to trap each molecule that strikes it while it's empty. Desorption follows from that by detailed balance. “At once” marks a constant over kT/h, about 10¹³ s⁻¹, where this theory fails and no spread is given. A reaction's rate is how fast an unreacted site is converted for good, if that were its only reaction. A product can fall back until its by-product leaves, or until a further step uses it up, which is assumed to take a second. Only the time that a site spends unreacted is counted, so a rate can exceed that step's. An H atom that splits off an arriving molecule on a metal is assumed not to return. The rate includes the wait for a molecule, so it can't exceed the collisions, and methods that all reach that limit may still differ on the barrier. Tunnelling, other conformers and a weakly bound molecule's free gliding are left out, so the spread isn't the whole error. These are single steps on an ideal face, and not rates of growth."}, "known_errors": ["This method's transition states missed our check against measurements: r²SCAN+rVV10 put 18 of 19, mostly of small molecules on silicon and metals, lower against the gas than experiments do, and was off by 0.38 eV on average (76% of their mean size, or 3.7 decades in a rate at 250 °C), and rev-vdW-DF2 by 0.30 eV (59%). A second check judged r²SCAN+rVV10's mean errors by pass marks that we fixed beforehand. Its measurements are mostly of small molecules, and its desorptions mostly of weakly bound ones, near 200 K. The 55 free-energy barriers to desorption from metals were 22% off, mostly too high, which passes, but is no better than guessing one value for all (rev-vdW-DF2 was 30% off, mostly too low, and misses). Without Au and Ag r²SCAN+rVV10's error is 32%, which would miss. The 31 on bare oxides and graphite were 18% off, which passes (rev-vdW-DF2 was 29% off, and misses). The 20 prefactors of desorption were 1.5 decades off, mostly too high, which only just passes, but is no better than guessing one value for all. The 16 free-energy barriers to a first reaction on metals were 26% off, mostly too low, which misses (rev-vdW-DF2 was 26% off, mostly too low, and misses). The 14 free-energy barriers to a layer's decomposition on metals were 51% off, mostly too high, which misses, and is no better than guessing one value for all (rev-vdW-DF2 was 50% off, and misses). The worst was four times too high, in a perfect layer that left its fragments no free site, and 3 more layers gave no value. The 10 chances that a precursor reacts at a collision were 4.2 decades off, too high in 8, which misses, and is no better than guessing one value for all (rev-vdW-DF2 was 4.0 decades off, too high in 8, and misses). About half of those references are our estimates from the dose that saturates a face, whereas the calculation is for its best site. The 12 chances that H₂ or CH₄ reacts at a collision with a metal were 1.6 decades off, too high in 12, which passes (rev-vdW-DF2 was 1.0 decades off, too high in 10, and passes). The 43 full layers' densities were 27% off, which misses. On metals the outcome was right for 42 of 43 molecules that react on heating, and 18 of 27 that leave whole, which misses. Another 5 of its slowest cases hadn't ended. No rate was checked for a precursor of Mo, Ru or Hf, on a native oxide, or for any precursor on a layer.", "The layer is one packing in a small periodic cell, on an ideal slab, and a missing molecule repeats in every cell. A real layer has a range of gaps, and boundaries and dirt, and can spread aside to make room. A co-reactant can also change it, as by hydrolysing a silane's remaining ligands. So these numbers don't say whether a real film grows. No barrier in a layer has been checked against a measurement.", "Forty cases on layers were searched again, from another seed and with twice the effort. In r²SCAN+rVV10, 76 bound states moved by 0.06 eV on average (5% of the binding), and three were lower by 0.2 to 0.9 eV. 126 reactions' tops moved by 0.15 eV (13% of their mean distance from the gas's level): 12 were lower by 0.2 to 1.3 eV, and 14 higher by 0.2 to 1.0. So the fastest rate at 250 °C moved over a hundredfold on 17 of 75 faces. Both searches share their potentials and their rules for sites, and can miss the same path.", "Outside the rates, energies are electronic ones, extrapolated to no smearing, with no zero-point, thermal or entropy terms and no spin–orbit coupling. They hold for this slab and coverage, and the slab's size wasn't varied for this case.", "These are calculated steps on ideal slabs, and no forecast of whether or where a film grows, even where the methods agree. A rule that we built on such steps called 22 of 50 published cases of selective deposition rightly (44%), where always saying “no selectivity” gets 25."], "on_the_full_layer": {"the_layer_alone": {"room_above_the_roomiest_site_Å": 2.4, "work_function_eV": 3.0, "dipole_e_Å": 1.35}, "binding": {"doubts": ["Some of these results are doubtful; see the notes after them."], "value": {"quantity": "adsorption energy of the whole precursor, which is negative where it binds", "eV": {"r²SCAN+rVV10": -0.62, "optB88-vdW": -0.71, "rev-vdW-DF2": -0.51, "r²SCAN+rVV10 on a finer k-mesh": -0.62}, "agreement": "The slab's 3 methods with dispersion agree on the sign, and span 0.20 eV, or 32% of r²SCAN+rVV10's value."}, "held_by": "no bond or hydrogen bond, going by distances", "shortest_distances_Å": {"its O to an inhibitor's H": 2.55}, "height_of_its_Ru_above_the_undisturbed_layer's_highest_heavy_atom_Å": 3.4, "bader_charge_of_the_bound_molecule_e": -0.04, "notes": ["optB88-vdW's values are less sure, since the program warned of the bound precursor (density in vacuum).", "rev-vdW-DF2's values are less sure, since the program warned of the bound precursor (density in vacuum).", "r²SCAN+rVV10 on a finer k-mesh's values are less sure, since the program warned of the bound precursor (density in vacuum)."], "notes_on_the_results": {"doubts": ["The program warned of the electronic state or energy of the bound precursor (density in vacuum)."]}}, "reactions": [{"sort": "scission of one of its C–H bonds", "equation": "Ru(tmm)(CO)₃ → C₇H₅O₃Ru* + H*, by C–H scission", "outcome": "DFT converged a saddle, which in the learned potential leads from the whole precursor to the products. On the way in between the inhibitors, the potential found no hump that lay above both its own top of the reaction and a level 1.1 eV under the gas.", "values": [{"quantity": "energy of the saddle, from the layer and the gas apart", "eV": {"r²SCAN+rVV10": 0.83, "optB88-vdW": 1.09, "rev-vdW-DF2": 1.09, "r²SCAN+rVV10 on a finer k-mesh": 0.84}, "agreement": "The slab's 3 methods with dispersion agree on the sign, and span 0.26 eV, or 31% of r²SCAN+rVV10's value."}, {"quantity": "barrier, from the bound precursor to the saddle", "eV": {"r²SCAN+rVV10": 1.46, "optB88-vdW": 1.8, "rev-vdW-DF2": 1.61, "r²SCAN+rVV10 on a finer k-mesh": 1.46}, "agreement": "The slab's 3 methods with dispersion span 0.34 eV, or 23% of r²SCAN+rVV10's value."}, {"quantity": "that top less the same reaction's on the clean face, each from its own reactants apart, in its own cell and at its own best site, which needn't be the same one", "eV": {"r²SCAN+rVV10": 8.55, "optB88-vdW": 7.17, "rev-vdW-DF2": 7.52}, "agreement": "The slab's 3 methods with dispersion agree on the sign, and span 1.38 eV, or 16% of r²SCAN+rVV10's value."}, {"quantity": "reaction energy with all the products on the surface, from the layer and the gas apart", "eV": {"r²SCAN+rVV10": -0.79, "optB88-vdW": -0.44, "rev-vdW-DF2": -0.43, "r²SCAN+rVV10 on a finer k-mesh": -0.8}, "agreement": "The slab's 3 methods with dispersion agree on the sign, and span 0.36 eV, or 46% of r²SCAN+rVV10's value."}], "states": [{"state": "the reaction's top", "energy_eV": 0.83, "lengths_Å": {"C105–H109": 1.45, "H109–Ta64": 1.91, "C105–Ta64": 2.18}, "height_of_its_Ru_above_the_undisturbed_layer's_highest_heavy_atom_Å": 2.4, "bonded_neighbours_Å": {"Ta64": "H109 1.91, H101 2.18, C105 2.18, C95 2.43, 10 Ta at 2.86 to 3.40", "C105": "H110 1.15, C106 1.49, Ta64 2.18, Ta61 2.31", "H109": "Ta64 1.91, Ta52 2.21"}, "bader_charges_e": {"Ta64": 0.52, "C105": -0.62, "H109": -0.24}, "work_function_eV": 4.65, "dipole_e_Å": 0.23}, {"state": "the products on the surface", "energy_eV": -0.79, "lengths_Å": {"C105–H109": 3.97, "H109–Ta64": 3.22, "C105–Ta64": 2.17}, "height_of_its_Ru_above_the_undisturbed_layer's_highest_heavy_atom_Å": 2.3, "bonded_neighbours_Å": {"Ta64": "H110 2.01, H101 2.21, C105 2.17, C95 2.43, 10 Ta at 2.82 to 3.35", "C105": "H110 1.21, C106 1.48, Ta64 2.17, Ta61 2.24, Ta49 2.57", "H109": "Ta52 1.97, Ta51 1.97, Ta63 2.00"}, "bader_charges_e": {"Ta64": 0.5, "C105": -0.85, "H109": -0.58}, "work_function_eV": 4.54, "dipole_e_Å": 0.31}], "positions_Å": {"the reaction's top": "Ta49 3.94 5.34 12.99; Ta52 4.75 2.61 12.96; Ta61 0.99 5.42 12.96; Ta64 1.86 2.66 12.96; Ru104 2.64 4.84 17.81; C105 1.88 4.08 14.61; C106 1.75 3.89 16.08; C107 0.69 4.45 16.91; C108 2.47 2.89 16.87; H109 3.10 3.41 14.20; H110 2.36 5.11 14.42; H111 0.11 3.74 17.50; H112 0.11 5.30 16.55; H113 1.88 2.19 17.46; H114 3.36 2.44 16.43; C115 2.47 6.73 17.98; O116 2.35 7.87 18.07; C117 4.53 4.78 18.03; O118 5.66 4.69 18.22; C119 2.15 4.31 19.58; O120 1.84 3.99 20.63"}}], "not_searched": ["No attack on the inhibitor was searched, since none of the usual sorts suits it and this precursor.", "The clean face's reaction Ru(tmm)(CO)₃ → Ru(tmm)(CO)₂* + CO* wasn't searched here."], "rates": {"celsius": [150, 250, 350], "gas_pressure_Pa": 10, "log10_collisions_with_a_site_per_second": [4.2, 4.2, 4.1], "the_whole_molecule": {"vibrations": "estimated", "entropy_of_adsorption_J_per_mol_K_at_250_C_and_1_bar": -184, "desorption": {"log10_prefactor_per_second_at_250_C": 17.6, "arrhenius_activation_energy_eV_at_250_C": {"r²SCAN+rVV10": 0.51, "optB88-vdW": 0.59}, "log10_rate_constant_per_second": {"r²SCAN+rVV10": [11.4, 12.6, "at once"], "rev-vdW-DF2": [12.8, "at once", "at once"], "optB88-vdW": [10.5, 11.8, 12.7], "spread": [2.3, null, null]}}, "log10_share_of_sites_taken_if_it_did_not_react": {"r²SCAN+rVV10": [-7.2, -8.5, -9.3], "rev-vdW-DF2": [-8.5, -9.5, -10.2], "optB88-vdW": [-6.2, -7.7, -8.6], "spread": [2.3, 1.8, 1.6]}}, "reactions": [{"equation": "Ru(tmm)(CO)₃ → C₇H₅O₃Ru* + H*, by C–H scission", "vibrations": "estimated", "over_its_transition_state_from_the_bound_molecule": {"log10_prefactor_per_second_at_250_C": 11.4, "arrhenius_activation_energy_eV_at_250_C": {"r²SCAN+rVV10": 1.19, "rev-vdW-DF2": 1.34, "optB88-vdW": 1.53}, "log10_rate_constant_per_second": {"r²SCAN+rVV10": [-2.8, -0.1, 1.8], "rev-vdW-DF2": [-4.5, -1.5, 0.6], "optB88-vdW": [-6.9, -3.4, -1.0], "spread": [4.1, 3.3, 2.8]}}, "log10_reverse_rate_constant_per_second": {"r²SCAN+rVV10": [-6.5, -2.8, -0.2], "rev-vdW-DF2": [-5.2, -1.8, 0.6], "optB88-vdW": [-5.3, -1.8, 0.5], "spread": [1.3, 1.0, 0.8]}, "log10_chance_that_a_colliding_molecule_reacts_before_it_leaves": {"r²SCAN+rVV10": [-14.2, -12.7, -11.6], "rev-vdW-DF2": [-17.3, -15.2, -13.7], "optB88-vdW": [-17.3, -15.2, -13.7], "spread": [3.1, 2.5, 2.1]}, "log10_rate_per_site_per_second": {"r²SCAN+rVV10": [-10.0, -8.5, -7.5], "rev-vdW-DF2": [-13.1, -11.0, -9.6], "optB88-vdW": [-13.1, -11.0, -9.6], "spread": [3.1, 2.5, 2.1]}}]}}, "on_the_layer_with_one_molecule_missing": {"the_layer_alone": {"room_above_the_roomiest_site_Å": 3.7, "work_function_eV": 3.43, "dipole_e_Å": 1.07}, "binding": {"doubts": ["Some of these results are doubtful; see the notes after them."], "value": {"quantity": "adsorption energy of the whole precursor, which is negative where it binds", "eV": {"r²SCAN+rVV10": -5.86, "optB88-vdW": -4.66, "rev-vdW-DF2": -4.84, "r²SCAN+rVV10 on a finer k-mesh": -5.86}, "agreement": "The slab's 3 methods with dispersion agree on the sign, and span 1.20 eV, or 20% of r²SCAN+rVV10's value."}, "held_by": "bonding of its C to the face's Ta, bonding of its Ru to the face's Ta, bonding of its O to the face's Ta, bonding of its H to the face's Ta and hydrogen bonding of its O to an inhibitor's H", "shortest_distances_Å": {"its C to the face's Ta": 2.1}, "height_of_its_Ru_above_the_undisturbed_layer's_highest_heavy_atom_Å": -0.2, "bader_charge_of_the_bound_molecule_e": -3.8, "notes_on_the_results": {"doubts": ["It counts as whole here, but has taken so much charge from the surface that it has all but reacted."]}}, "reactions": [{"sort": "scission of one of its C–H bonds", "equation": "Ru(tmm)(CO)₃ → C₇H₅O₃Ru* + H*, by C–H scission", "outcome": "DFT converged a saddle, which in the learned potential leads from the whole precursor to the products. On the way in between the inhibitors, the potential found no hump that lay above both its own top of the reaction and a level 1.1 eV under the gas.", "values": [{"quantity": "energy of the saddle, from the layer and the gas apart", "eV": {"r²SCAN+rVV10": -5.32, "optB88-vdW": -4.05, "rev-vdW-DF2": -4.28, "r²SCAN+rVV10 on a finer k-mesh": -5.31}, "agreement": "The slab's 3 methods with dispersion agree on the sign, and span 1.27 eV, or 24% of r²SCAN+rVV10's value."}, {"quantity": "barrier, from the bound precursor to the saddle", "eV": {"r²SCAN+rVV10": 0.55, "optB88-vdW": 0.61, "rev-vdW-DF2": 0.56, "r²SCAN+rVV10 on a finer k-mesh": 0.55}, "agreement": "The slab's 3 methods with dispersion span 0.06 eV, or 11% of r²SCAN+rVV10's value."}, {"quantity": "that top less the same reaction's on the clean face, each from its own reactants apart, in its own cell and at its own best site, which needn't be the same one", "eV": {"r²SCAN+rVV10": 2.41, "optB88-vdW": 2.03, "rev-vdW-DF2": 2.15}, "agreement": "The slab's 3 methods with dispersion agree on the sign, and span 0.38 eV, or 16% of r²SCAN+rVV10's value."}, {"quantity": "reaction energy with all the products on the surface, from the layer and the gas apart", "eV": {"r²SCAN+rVV10": -6.29, "optB88-vdW": -4.97, "rev-vdW-DF2": -5.16, "r²SCAN+rVV10 on a finer k-mesh": -6.28}, "agreement": "The slab's 3 methods with dispersion agree on the sign, and span 1.32 eV, or 21% of r²SCAN+rVV10's value."}], "states": [{"state": "the reaction's top", "energy_eV": -5.32, "lengths_Å": {"C92–H97": 1.44, "H97–Ta49": 1.95, "C92–Ta49": 2.45}, "height_of_its_Ru_above_the_undisturbed_layer's_highest_heavy_atom_Å": -0.2, "bonded_neighbours_Å": {"Ta49": "H97 1.95, C92 2.45, C70 2.52, 10 Ta at 2.78 to 3.38", "C92": "H96 1.10, C93 1.53, Ta53 2.27, Ta52 2.41, Ta49 2.45", "H97": "Ta49 1.95, Ta52 2.04"}, "bader_charges_e": {"Ta49": 0.4, "C92": -0.66, "H97": -0.26}, "work_function_eV": 3.87, "dipole_e_Å": 0.76}, {"state": "the products on the surface", "energy_eV": -6.29, "lengths_Å": {"C92–H97": 2.42, "H97–Ta49": 2.02, "C92–Ta49": 2.32}, "height_of_its_Ru_above_the_undisturbed_layer's_highest_heavy_atom_Å": -0.1, "bonded_neighbours_Å": {"Ta49": "H97 2.02, H96 2.22, C92 2.32, C70 2.53, 10 Ta at 2.78 to 3.51", "C92": "H96 1.13, C93 1.47, Ta53 2.18, Ta49 2.32, Ta52 2.33", "H97": "Ta64 1.91, Ta49 2.02, Ta52 2.02"}, "bader_charges_e": {"Ta49": 0.61, "C92": -0.83, "H97": -0.56}, "work_function_eV": 3.88, "dipole_e_Å": 0.75}], "positions_Å": {"the reaction's top": "Ta49 3.85 5.27 12.90; Ta51 5.66 -0.13 13.11; Ta52 4.74 2.60 12.91; Ta53 6.65 5.34 13.04; Ta56 7.61 2.75 13.12; Ta57 9.51 5.57 12.88; Ta60 10.47 2.74 12.96; Ta61 0.94 5.46 12.94; Ta64 1.88 2.70 12.93; Ru91 8.90 4.16 15.14; C92 5.35 4.26 14.55; C93 5.90 2.85 14.76; C94 4.92 1.73 15.01; C95 7.17 2.83 15.57; H96 5.06 4.70 15.53; H97 3.97 3.90 14.29; H98 5.43 0.90 15.47; H99 4.04 1.98 15.60; H100 7.49 1.81 15.81; H101 6.90 3.27 16.54; C102 9.75 3.38 16.66; O103 10.25 2.97 17.61; C104 10.72 4.50 14.22; O105 11.94 3.85 14.34; C106 8.14 5.56 16.07; O107 7.66 6.38 16.75"}}], "not_searched": ["No further reaction was searched, since in the learned potential the precursor reacts freely with the face itself."], "note_on_the_rates": "The bound precursor hardly leaves at these temperatures, so its metal is taken up however slowly it then reacts.", "rates": {"celsius": [150, 250, 350], "gas_pressure_Pa": 10, "log10_collisions_with_a_site_per_second": [4.2, 4.2, 4.1], "the_whole_molecule": {"vibrations": "estimated", "entropy_of_adsorption_J_per_mol_K_at_250_C_and_1_bar": -235, "desorption": {"log10_prefactor_per_second_at_250_C": 20.3, "arrhenius_activation_energy_eV_at_250_C": {"r²SCAN+rVV10": 5.88, "rev-vdW-DF2": 4.85, "optB88-vdW": 4.67}, "log10_rate_constant_per_second": {"r²SCAN+rVV10": [-49.8, -36.4, -27.3], "rev-vdW-DF2": [-37.6, -26.5, -19.0], "optB88-vdW": [-35.4, -24.8, -17.6], "spread": [14.4, 11.6, 9.7]}}, "log10_share_of_sites_taken_if_it_did_not_react": {"r²SCAN+rVV10": [0.0, 0.0, 0.0], "rev-vdW-DF2": [0.0, 0.0, 0.0], "optB88-vdW": [0.0, 0.0, 0.0], "spread": [0.0, 0.0, 0.0]}}, "reactions": [{"equation": "Ru(tmm)(CO)₃ → C₇H₅O₃Ru* + H*, by C–H scission", "vibrations": "estimated", "over_its_transition_state_from_the_bound_molecule": {"log10_prefactor_per_second_at_250_C": 12.6, "arrhenius_activation_energy_eV_at_250_C": {"r²SCAN+rVV10": 0.43, "rev-vdW-DF2": 0.44, "optB88-vdW": 0.49}, "log10_rate_constant_per_second": {"r²SCAN+rVV10": [7.5, 8.5, 9.1], "rev-vdW-DF2": [7.4, 8.4, 9.1], "optB88-vdW": [6.8, 7.9, 8.7], "spread": [0.7, 0.6, 0.4]}}, "log10_reverse_rate_constant_per_second": {"r²SCAN+rVV10": [1.3, 3.4, 4.9], "rev-vdW-DF2": [2.4, 4.4, 5.7], "optB88-vdW": [2.0, 4.0, 5.4], "spread": [1.1, 1.0, 0.8]}, "log10_chance_that_a_colliding_molecule_reacts_before_it_leaves": {"r²SCAN+rVV10": [0.0, 0.0, 0.0], "rev-vdW-DF2": [0.0, 0.0, 0.0], "optB88-vdW": [0.0, 0.0, 0.0], "spread": [0.0, 0.0, 0.0]}, "log10_rate_per_site_per_second": {"r²SCAN+rVV10": [4.2, 4.2, 4.1], "rev-vdW-DF2": [4.2, 4.2, 4.1], "optB88-vdW": [4.2, 4.2, 4.1], "spread": [0.0, 0.0, 0.0]}}]}}, "run_times": ["annealing of the layer with the learned potential PET-MAD and D3(BJ), 2 runs (90 to 103 atoms): 131 to 176 s each on 16 vCPUs (Intel Xeon).", "search for the precursor's poses on the layer with the learned potential PET-MAD and D3(BJ), 2 runs (107 to 120 atoms): 496 to 509 s each on 16 vCPUs (AMD EPYC, Intel Xeon).", "search for the precursor's reaction in the layer with the learned potential PET-MAD and D3(BJ), 2 runs (107 to 120 atoms): 1,378 to 2,264 s each on 16 vCPUs (AMD EPYC).", "r²SCAN+rVV10 relaxation of a molecule in the DFT code, with the learned potential PET-MAD choosing the steps (17 atoms): 42 s on 8 vCPUs (AMD EPYC).", "r²SCAN+rVV10 single point of a molecule in the DFT code, with a search for lower electronic states, 2 runs (17 atoms): 45 to 130 s each on 8 vCPUs (AMD EPYC, Intel Xeon).", "r²SCAN+rVV10 relaxation, with the learned potential PET-MAD choosing the steps, 8 runs (90 to 120 atoms): 200 to 1,841 s each on 16 vCPUs (AMD EPYC, Intel Xeon).", "anneals by molecular dynamics, and relaxations with a learned potential, and not DFT, 5 runs (107 to 120 atoms): 72 to 177 s each on one shared H100.", "a run of the DFT code that needed more memory, 9 runs (120 atoms): 393 to 2,208 s each on 16 vCPUs (AMD EPYC, Intel Xeon).", "r²SCAN+rVV10 single point, with a search for lower electronic states, 6 runs (120 atoms): 954 to 2,495 s each on 32 vCPUs (AMD EPYC).", "r²SCAN+rVV10 single point, with a search for lower electronic states, 5 runs (90 to 107 atoms): 1,635 to 3,365 s each on 16 vCPUs (AMD EPYC, Intel Xeon).", "r²SCAN+rVV10 search for a saddle in the DFT code, with the learned potential PET-MAD choosing the steps, 4 runs (107 to 120 atoms): 1,165 to 2,607 s each on 16 vCPUs (AMD EPYC, Intel Xeon).", "rev-vdW-DF2 single point, with a search for lower electronic states, 5 runs (90 to 107 atoms): 1,199 to 1,820 s each on 16 vCPUs (AMD EPYC, Intel Xeon).", "optB88-vdW single point, with a search for lower electronic states, 5 runs (90 to 107 atoms): 1,239 to 3,143 s each on 16 vCPUs (AMD EPYC, Intel Xeon).", "r²SCAN+rVV10 single point, with a search for lower electronic states, 5 runs (90 to 107 atoms): 1,744 to 3,080 s each on 60 vCPUs (AMD EPYC).", "rev-vdW-DF2 single point of a molecule in the DFT code, with a search for lower electronic states (17 atoms): 36 s on 8 vCPUs (AMD EPYC).", "optB88-vdW single point of a molecule in the DFT code, with a search for lower electronic states (17 atoms): 38 s on 8 vCPUs (AMD EPYC).", "rev-vdW-DF2 single point, with a search for lower electronic states, 3 runs (120 atoms): 421 to 754 s each on 32 vCPUs (AMD EPYC).", "optB88-vdW single point, with a search for lower electronic states, 3 runs (120 atoms): 438 to 967 s each on 32 vCPUs (AMD EPYC, Intel Xeon).", "a run of the DFT code that needed more memory, 3 runs (120 atoms): 778 to 1,163 s each on 60 vCPUs (AMD EPYC)."]}